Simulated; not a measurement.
{"material": "amorphous Si₅₄B₃₆Zn₁₀ oxide", "nominal_atomic_percent": {"B": 13.24, "O": 63.24, "Si": 19.85, "Zn": 3.68}, "how_its_cells_were_made": "The learned potential PET-MAD-S 1.6 cooled 6 melts of about 101 atoms (starting temperature 4100 to 4500 K) at 110 to 120 K/ps, with its pressure corrected to DFT's, to 45% of their starting temperature, and then to 300 K in a few ps. VASP, in r²SCAN+rVV10 without spin, then relaxed each glass's atoms and volume at 0 K. Springs kept the hot anions from pairing. So fast a quench leaves more disorder than a real glass has, and the composition may really crystallise or unmix.", "cell": "Number 3 of 6. One cell's values scatter about the glass's.", "atoms_in_the_cell": {"B": 14, "O": 64, "Si": 20, "Zn": 3}, "structure": {"method": "A learned potential's quench, last relaxed in r²SCAN+rVV10 by our DFT code.", "cubic_cell_side_angstrom": 11.028, "positions_angstrom": {"B": [[5.51, 0.39, 7.4], [6.8, 10.99, 3.29], [0.15, 2.12, 3.0], [7.24, 4.42, 5.26], [2.22, 2.51, 1.79], [2.84, 5.62, 3.58], [5.21, 6.83, 1.31], [6.74, 4.8, 1.33], [2.92, 6.89, 0.18], [9.21, 10.32, 9.37], [3.65, 2.18, 10.99], [9.8, 7.84, 9.95], [7.56, 8.15, 5.98], [8.68, 1.31, 10.71]], "O": [[8.48, 5.13, 4.75], [8.97, 0.52, 5.53], [9.9, 8.0, 0.43], [1.5, 5.48, 3.28], [10.81, 5.61, 1.32], [6.63, 9.17, 6.22], [7.86, 9.99, 8.76], [8.76, 5.26, 8.28], [4.9, 2.16, 10.44], [10.4, 9.78, 4.18], [0.66, 4.29, 9.54], [1.72, 6.04, 7.91], [3.4, 6.85, 3.67], [9.62, 2.18, 10.18], [4.64, 10.73, 6.62], [7.45, 1.73, 0.06], [4.14, 6.11, 8.72], [2.51, 8.19, 0.23], [2.51, 2.26, 10.23], [5.51, 8.51, 9.27], [1.43, 1.79, 2.68], [2.1, 6.03, 10.55], [5.64, 0.1, 8.71], [1.6, 8.42, 4.77], [5.4, 8.17, 1.48], [6.2, 6.01, 1.74], [4.47, 7.99, 6.99], [10.23, 7.19, 4.83], [4.26, 9.06, 4.67], [7.0, 3.24, 9.03], [6.05, 5.04, 4.77], [3.41, 2.06, 1.32], [6.52, 6.52, 8.02], [7.42, 2.99, 4.68], [10.2, 1.27, 3.35], [3.58, 4.5, 3.82], [8.91, 6.78, 2.64], [1.75, 3.72, 1.35], [1.34, 10.52, 0.75], [4.04, 6.35, 0.77], [7.81, 4.21, 1.85], [5.88, 10.52, 2.44], [10.79, 6.91, 9.47], [8.14, 10.73, 3.14], [8.47, 7.46, 9.62], [2.78, 9.26, 2.61], [10.73, 3.48, 2.92], [3.82, 5.14, 6.28], [8.43, 7.71, 6.94], [0.69, 2.03, 8.41], [9.22, 2.77, 7.67], [4.02, 10.28, 0.59], [9.06, 10.98, 10.71], [10.1, 9.23, 9.49], [6.53, 10.06, 11.02], [2.87, 3.72, 8.18], [4.88, 2.78, 5.34], [9.71, 0.3, 8.39], [6.44, 1.27, 6.81], [6.29, 0.68, 4.33], [7.15, 4.17, 6.65], [6.12, 4.21, 0.24], [7.61, 7.67, 4.72], [0.23, 7.94, 2.56]], "Si": [[6.28, 1.96, 5.27], [6.38, 2.84, 10.48], [1.7, 3.09, 9.12], [4.61, 4.38, 5.08], [8.11, 6.74, 8.24], [5.45, 9.73, 1.13], [5.14, 7.28, 8.28], [0.7, 4.62, 2.18], [10.13, 1.87, 8.65], [8.03, 3.85, 7.94], [0.98, 5.9, 9.39], [10.19, 7.06, 1.7], [4.97, 9.23, 6.08], [3.0, 8.4, 3.92], [6.37, 9.87, 9.45], [8.79, 6.65, 4.25], [0.11, 8.35, 4.14], [3.14, 5.26, 7.74], [2.61, 9.6, 1.04], [9.42, 0.03, 4.11]], "Zn": [[8.72, 3.62, 3.3], [10.77, 9.85, 0.25], [8.19, 11.01, 7.07]]}}, "density": {"method": "The volume that VASP's r²SCAN+rVV10 gave after the learned potential's quench.", "known_error": "It was 4% from the measured density (root mean square) in 45 oxide glasses and dense films.", "g_per_cm3": 2.39}, "thermal_conductivity": {"method": "Calculated by the harmonic theory of Allen and Feldman, in r²SCAN+rVV10 without spin, by our plane-wave PAW DFT code. That relaxed the cell's atoms again at its volume, to 0.003 eV/Å, and found its force constants by perturbation theory, at 500 eV and Γ. They were interpolated to 4×4×4 wavevectors, with the long-ranged forces of the Born charges. A mode's diffusivity sums its couplings to the others by the heat flux, and we gave that sum's delta function a Gaussian's standard deviation of 1.7 meV, which is four spacings of the lower half of the modes. The modes have Bose–Einstein statistics, and the structure is frozen at every temperature. Anharmonicity, the long free paths of sound waves, any electrons' heat and a film's interfaces are left out.", "known_error": "It usually reads low, and it failed its check on films. For about 55 bulk oxide glasses at room temperature, it gave a median 0.8 of the measured value, and 0.65 to 1.1 for eight in ten. About a quarter of those were measured as diffusivities, which we multiplied by our own heat capacities. For 19 oxide and nitride films the median was 0.8 too, but that range was 0.5 to 1.6, and it predicted the changes between one laboratory's films no better than assuming none. In–Zn and In–Ga–Zn oxides read 0.45 to 0.75, and no oxide of Hf or Zr could be checked. Other temperatures are nearly unchecked, and the cold values can be much lower still, as Si₃N₄'s was at 100 K.", "at_300_k_w_per_m_k": 0.753, "along_x_y_and_z_at_300_k_w_per_m_k": [0.817, 0.77, 0.672], "by_temperature_w_per_m_k": {"100 K": 0.377, "150 K": 0.516, "200 K": 0.617, "250 K": 0.693, "300 K": 0.753, "400 K": 0.84, "500 K": 0.897, "600 K": 0.937}}, "dielectric_response": {"method": "Perturbation theory in r²SCAN+rVV10 by our DFT code, on a shifted 2×2×2 mesh, with the ions' part from the harmonic modes at Γ. One soft mode can dominate that part in a cell.", "known_error": "These weren't themselves checked against measurements. In 356 oxide cells both constants were a median 2% above those of a method in VASP, whose static constant erred by about 25% against measured oxides. That one was 1.6 to 1.8 times too high for five of nine films with much La or Zr, and only 0.4 to 0.6 of the four highest measured constants, those of Nb₂O₅, SrTa₂O₆, LaLuO₃ and a bismuth borate.", "electronic_dielectric_constant": 2.28, "static_dielectric_constant": 4.55, "mean_born_charges_e": {"B": 2.28, "O": -1.61, "Si": 3.24, "Zn": 2.0}}, "run_times": ["r²SCAN+rVV10 relaxation, perturbation theory with a field and Allen–Feldman sums in our DFT code (101 atoms): 414 s on 16 vCPUs (AMD EPYC)."]}